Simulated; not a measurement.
{"subject": "Diffusion of one Ag adatom at a B step (with a triangular microfacet) of Zn(0001)", "series": ["Adatoms at a B step (with a triangular microfacet) of Zn(0001), in which the adatom changes", "Ag adatoms at a B step (with a triangular microfacet) of metals' close-packed faces, in which the substrate's metal changes"], "substrate": "The cell has Zn₁₀₈ and one adatom, in 7.78 × 18.63 Å at 90°, and is 25.9 Å high. It was cut from the hcp crystal (a = 2.594 Å in r²SCAN+rVV10, and r²SCAN+rVV10's c/a of 1.881), with close-packed rows along x, and its lowest 54 atoms are held. The slab is the vicinal (1 0 -1 8) face, whose straight steps have no kinks and lie only four or five rows apart. The clean slab was relaxed in each semilocal method, also from one random shake, which found nothing lower by over 0.02 eV. No other reconstruction was tried, whatever the real face does.", "method": {"r²SCAN+rVV10": "Plane-wave PAW in the DFT code, with a cutoff of 450 eV (the middle of a smooth one), 4 × 2 k-points shifted off Γ, Gaussian smearing of 0.15 eV extrapolated to zero, and a dipole correction. Sites and saddles were run without spin, unless a test of each found a lower magnetic state. Each site and saddle is converged to 0.03 eV/Å on DFT's own forces, and each saddle's DFT curvature along its path is negative or nearly zero, unless a doubt says otherwise. Forces had an SCF tolerance of 1e-6 eV an atom, which is looser than the default. Each energy had the default, and the program's search for lower electronic states.", "PBEsol": "Converged in the same way at its own lattice constant (+0.1%), with a cutoff of 420 eV. Its points began at r²SCAN+rVV10's, and it had no search of its own for other sites or paths.", "RPBE": "Converged in the same way at its own lattice constant (+3.2%), with a cutoff of 420 eV. Its points began at r²SCAN+rVV10's, and it had no search of its own for other sites or paths.", "search": "The learned potential PET-MAD-S v1.6.0 and then PET-OMAD-S v1.0.0, corrected to this case's 45 r²SCAN+rVV10 points, proposed the structures. From 18 unlike places it found 7 sites and traced 4 paths between sites, and 2 exchanges with one surface atom, of which DFT followed the lowest if it came within about 0.6 eV of the hops. Every energy here is DFT's, but which sites a saddle joins, and the stability of each point in other directions, rest on that corrected potential.", "left_out": "The energies have no zero-point or thermal part, and no spin–orbit coupling. The cell is neutral, and the surface has no defects but those named."}, "known_errors": ["Against 5 measured barriers along steps, r²SCAN+rVV10's median error is 35% (0.27 eV), and against 10 measured Ehrlich–Schwoebel barriers it is 0.15 eV (120% of their mean size), with 0.68 eV the worst. PBEsol's are 39% and 136%, and RPBE's 30% and 98%. Always guessing the median measured value would err by 18% and 0.05 eV (44%), so both miss our marks. It was noticed afterwards that one measured descent probably counts from a trap at the step's brink. Counted so, r²SCAN+rVV10's median error falls to 0.10 eV (85%), which still misses. Real steps have kinks, at which descent can be easier. On flat faces, mostly of metals, r²SCAN+rVV10's barriers have a median error of 26% against 87 measurements, which misses our mark of 20%.", "Against 26 measured adsorption energies of metal atoms, nearly all on metals, r²SCAN+rVV10's median error is 26% (0.53 eV; always guessing the measured median gives 15%), and it binds too strongly in 21. That misses our mark of 10%.", "A harder search from other starts, begun on another potential, was made for 7 random cases of this sort (1 slower one had not ended, and may do worse). It changed none of 27 barriers by over 0.03 eV, and 1 more had a value in only one of the searches. Rearranged structures are only met by chance, and it met one over 0.1 eV below the usual search's lowest in none of those cases.", "In 4 random cases at steps, one more layer with a finer k-mesh and more vacuum changed barriers by a mean of 0.02 eV (4% of their mean size) and at most 0.05 eV, and adsorption energies by a mean of 0.01 eV (1% or less of their mean size) and at most 0.01 eV. It changed one case's Ehrlich–Schwoebel barriers by more, from +0.09 to -0.06 eV by a hop, and from -0.07 to -0.16 by exchange. Wider terraces weren't tried. "], "meanings": "An adsorption energy is from the clean slab and the free atom, and is negative where the atom binds. The terrace's hop runs along the step, between the first and second rows behind the edge's own. A barrier for descending counts from the lowest site at the brink, or from the terrace's if the brink has none. An Ehrlich–Schwoebel barrier is the descent's saddle less that of the terrace's hop. In an exchange the adatom takes the place of an atom of the edge, and pushes it out to the step's foot. Exchange on the terrace and along the foot isn't covered, though on some (100) faces it is the terrace's easier move.", "energies_eV": {"barrier for hopping on the terrace": {"r²SCAN+rVV10": 0.011, "PBEsol": 0.009, "RPBE": 0.018}, "barrier for hopping along the step's foot": {"r²SCAN+rVV10": 0.297, "PBEsol": 0.308, "RPBE": 0.26}, "barrier for descending by a hop": {"r²SCAN+rVV10": 0.072, "PBEsol": 0.087, "RPBE": 0.029}, "Ehrlich–Schwoebel barrier, by a hop": {"PBEsol": -0.071, "RPBE": -0.117}, "barrier for descending by exchange": {"r²SCAN+rVV10": 0.013, "PBEsol": 0.004, "RPBE": 0.029}, "Ehrlich–Schwoebel barrier, by exchange": {"PBEsol": -0.154, "RPBE": -0.117}, "energy at the step's foot, from the terrace": {"r²SCAN+rVV10": -0.922, "PBEsol": -0.913, "RPBE": -0.653}, "adsorption energy at the step's foot": {"r²SCAN+rVV10": -2.777, "PBEsol": -2.766, "RPBE": -1.8}}, "agreement_between_methods": ["The barrier for hopping along the step's foot spans 0.048 eV among these 3 methods, or 17% of their mean size.", "The adsorption energy at the step's foot spans 0.977 eV among these 3 methods, or 40% of their mean size.", "Of descent by a hop and descent by exchange, descent by exchange is lower in r²SCAN+rVV10 and PBEsol, while the two lie within 0.02 eV in RPBE.", "They agree on the sign of each energy that more than one of them gives."], "rates_per_second": {"about": "At 25, 100, 250 and 400 °C, for crossing one copy of that saddle from the site that its barrier counts from, by transition-state theory with no tunnelling or recrossing. Every method takes r²SCAN+rVV10's prefactors, which treat the adatom alone, on a held slab, as a quantum harmonic oscillator. The prefactors haven't been checked against measurements, and an error of 0.1 eV in a barrier changes a rate 49-fold at 25 °C and 5.6-fold at 400 °C.", "hopping on the terrace": {"prefactor": "1.3e12, 1.3e12, 1.3e12, 1.3e12 (from vibrations of 1.5, 1.8 and 3.8 THz at the site, and 2.2 and 3.8 THz across the saddle)", "note": "The barrier is under 3 kT from 25 °C in r²SCAN+rVV10, PBEsol and RPBE. The motion is then no longer by separate hops, and the rate is only a scale.", "r²SCAN+rVV10": "8.2e11, 8.9e11, 9.8e11, 1.0e12", "PBEsol": "8.8e11, 9.5e11, 1.0e12, 1.1e12", "RPBE": "6.2e11, 7.2e11, 8.4e11, 9.2e11", "fastest_over_slowest": "1.4, 1.3, 1.2, 1.2"}, "hopping along the step's foot": {"prefactor": "1.9e12, 1.9e12, 1.9e12, 1.9e12 (from vibrations of 2.1, 3.1 and 3.5 THz at the site, and 3.0 and 4.1 THz across the saddle)", "r²SCAN+rVV10": "1.8e7, 1.8e8, 2.6e9, 1.1e10", "PBEsol": "1.2e7, 1.3e8, 2.0e9, 9.2e9", "RPBE": "7.5e7, 5.7e8, 5.8e9, 2.1e10", "fastest_over_slowest": "6.5, 4.4, 2.9, 2.3"}, "descending by a hop": {"prefactor": "1.6e12, 1.6e12, 1.6e12, 1.6e12 (from vibrations of 1.9, 2.0 and 3.9 THz at the site, and 2.4 and 3.9 THz across the saddle)", "note": "The barrier is under 3 kT from 25 °C in r²SCAN+rVV10 and RPBE, and from 100 °C in PBEsol. The motion is then no longer by separate hops, and the rate is only a scale.", "r²SCAN+rVV10": "9.5e10, 1.7e11, 3.2e11, 4.5e11", "PBEsol": "5.3e10, 1.0e11, 2.3e11, 3.5e11", "RPBE": "5.0e11, 6.3e11, 8.2e11, 9.4e11", "fastest_over_slowest": "9.6, 6.1, 3.6, 2.7"}, "descending by exchange": {"prefactor": "1.3e12, 1.3e12, 1.3e12, 1.3e12 (assumed to be that for hopping on the terrace, so these rates may be tenfold off or more)", "note": "The barrier is under 3 kT from 25 °C in r²SCAN+rVV10, PBEsol and RPBE. The motion is then no longer by separate hops, and the rate is only a scale.", "r²SCAN+rVV10": "7.5e11, 8.4e11, 9.4e11, 1.0e12", "PBEsol": "1.1e12, 1.1e12, 1.1e12, 1.2e12", "RPBE": "4.0e11, 5.1e11, 6.6e11, 7.6e11", "fastest_over_slowest": "2.6, 2.2, 1.7, 1.5"}}, "sites_and_saddles_in_r²SCAN+rVV10": {"terrace site": {"nearest_neighbours_A": "2 Zn at 2.55, 1 Zn at 2.60", "distance_beyond_the_edge's_row_A": -2.75, "height_over_the_edge's_row_A": 2.04, "most_displaced_atom_of_the_slab": "Zn, by 0.19 Å", "adatom's_Bader_charge_e": -0.05, "adatom's_Hirshfeld_moment_muB": 0.0, "change_in_the_work_function_eV": -0.26, "atoms_around_the_adatom_A": "Ag 0.00 0.00 0.00; Zn 1.36 1.10 -1.85; Zn -1.38 1.10 -1.85; Zn -0.01 -1.18 -2.32; Zn -0.01 3.23 -1.19; Zn 2.60 -1.14 -2.25; Zn -2.61 -1.14 -2.26"}, "saddle on the terrace": {"energy_over_the_terrace_site_eV": 0.011, "nearest_neighbours_A": "1 Zn at 2.51, 1 Zn at 2.52, 1 Zn at 2.80, 1 Zn at 2.90", "distance_beyond_the_edge's_row_A": -3.21, "height_over_the_edge's_row_A": 2.0, "most_displaced_atom_of_the_slab": "Zn, by 0.29 Å", "adatom's_Bader_charge_e": -0.06, "adatom's_Hirshfeld_moment_muB": 0.0, "change_in_the_work_function_eV": -0.25, "adatom's_rough_share_of_the_motion_along_the_path": 0.94, "atoms_around_the_adatom_A": "Ag 0.00 0.00 0.00; Zn 0.77 1.64 -1.74; Zn -0.67 -0.74 -2.32; Zn -1.89 1.45 -1.47; Zn 1.97 -0.70 -2.01; Zn -0.60 3.70 -1.06; Zn -3.23 -0.69 -2.09; Zn 3.32 1.49 -1.56; Zn 0.68 -2.85 -2.65"}, "site at the brink": {"energy_over_the_terrace_site_eV": -0.15, "nearest_neighbours_A": "2 Zn at 2.53, 1 Zn at 2.57", "distance_beyond_the_edge's_row_A": -0.55, "height_over_the_edge's_row_A": 1.86, "most_displaced_atom_of_the_slab": "Zn, by 0.23 Å", "adatom's_Bader_charge_e": -0.09, "adatom's_Hirshfeld_moment_muB": 0.0, "change_in_the_work_function_eV": -0.31, "atoms_around_the_adatom_A": "Ag 0.00 0.00 0.00; Zn 1.39 1.21 -1.73; Zn -1.39 1.21 -1.73; Zn 0.00 -1.18 -2.28; Zn 2.60 -1.12 -2.14; Zn -2.60 -1.12 -2.14"}, "saddle of the descent by a hop": {"energy_over_the_terrace_site_eV": -0.078, "nearest_neighbours_A": "1 Zn at 2.48, 1 Zn at 2.49", "distance_beyond_the_edge's_row_A": 0.5, "height_over_the_edge's_row_A": 1.88, "most_displaced_atom_of_the_slab": "Zn, by 0.17 Å", "adatom's_Bader_charge_e": -0.09, "adatom's_Hirshfeld_moment_muB": 0.0, "change_in_the_work_function_eV": -0.32, "adatom's_rough_share_of_the_motion_along_the_path": 0.94, "atoms_around_the_adatom_A": "Ag 0.00 0.00 0.00; Zn -1.40 0.08 -2.05; Zn 1.40 0.08 -2.05; Zn 0.00 -2.15 -2.40; Zn 2.60 -2.16 -2.44; Zn -2.60 -2.16 -2.44; Zn 0.00 1.42 -3.92"}, "saddle of the descent by exchange": {"energy_over_the_terrace_site_eV": -0.137, "nearest_neighbours_A": "1 Zn at 2.47, 1 Zn at 2.53, 1 Zn at 2.63", "distance_beyond_the_edge's_row_A": -0.71, "height_over_the_edge's_row_A": 1.77, "most_displaced_atom_of_the_slab": "Zn, by 0.48 Å", "adatom's_Bader_charge_e": -0.1, "adatom's_Hirshfeld_moment_muB": 0.0, "change_in_the_work_function_eV": -0.28, "adatom's_rough_share_of_the_motion_along_the_path": 0.55, "atoms_around_the_adatom_A": "Ag 0.00 0.00 0.00; Zn -1.00 1.60 -1.60; Zn 0.50 -1.08 -2.23; Zn 1.75 1.24 -1.53; Zn -2.11 -0.97 -1.95; Zn 3.07 -1.01 -2.02; Zn -3.48 1.21 -1.56; Zn -0.85 -3.19 -2.53"}, "site at the step's foot": {"energy_over_the_terrace_site_eV": -0.922, "nearest_neighbours_A": "2 Zn at 2.59, 1 Zn at 2.63, 2 Zn at 2.66", "distance_beyond_the_edge's_row_A": 2.16, "height_over_the_edge's_row_A": -0.24, "most_displaced_atom_of_the_slab": "Zn, by 0.36 Å", "adatom's_Bader_charge_e": -0.16, "adatom's_Hirshfeld_moment_muB": 0.0, "change_in_the_work_function_eV": -0.05, "atoms_around_the_adatom_A": "Ag 0.00 0.00 0.00; Zn 1.31 -2.22 -0.20; Zn -1.32 -2.22 -0.20; Zn -0.01 -0.77 -2.51; Zn 1.32 1.45 -1.80; Zn -1.33 1.44 -1.79; Zn 2.58 -0.78 -2.09; Zn -2.60 -0.77 -2.10; Zn -0.01 3.50 -1.08"}, "saddle along the step's foot": {"energy_over_the_terrace_site_eV": -0.624, "nearest_neighbours_A": "1 Zn at 2.45, 1 Zn at 2.53, 2 Zn at 2.73", "distance_beyond_the_edge's_row_A": 2.09, "height_over_the_edge's_row_A": -0.27, "most_displaced_atom_of_the_slab": "Zn, by 0.51 Å", "adatom's_Bader_charge_e": -0.13, "adatom's_Hirshfeld_moment_muB": 0.0, "change_in_the_work_function_eV": -0.07, "adatom's_rough_share_of_the_motion_along_the_path": 0.84, "atoms_around_the_adatom_A": "Ag 0.00 0.00 0.00; Zn 0.00 -2.45 0.08; Zn 0.00 1.60 -1.95; Zn 1.32 -0.71 -2.28; Zn -1.32 -0.71 -2.28; Zn -2.55 -2.07 -0.24; Zn 2.55 -2.07 -0.24; Zn -2.59 1.44 -1.62; Zn 2.59 1.44 -1.62; Zn -1.31 3.59 -1.09; Zn 1.31 3.58 -1.09; Zn 0.00 -2.90 -2.84"}}, "clean_surface": {"work_function_eV": {"r²SCAN+rVV10": 4.28, "PBEsol": 4.26, "RPBE": 3.95}}, "free_atom": {"moment_muB": {"r²SCAN+rVV10": 1.0, "PBEsol": 1.0, "RPBE": 1.0}}, "run_times": ["r²SCAN+rVV10 relaxation of a bulk metal in the DFT code (2 atoms): 10 s on 8 vCPUs (AMD EPYC).", "r²SCAN+rVV10 relaxation of a clean slab (108 atoms): 412 s on 16 vCPUs (AMD EPYC).", "search for sites and paths on the learned potential PET-MAD-S v1.6.0 (109 atoms): 799 s on 8 vCPUs (AMD EPYC).", "r²SCAN+rVV10 single points that steer the search in the DFT code, 6 runs (109 atoms): 17 to 25 s each on one H100.", "search for sites and paths on the learned potential PET-OMAD-S v1.0.0, corrected to the DFT points so far, 4 runs (109 atoms): 132 to 439 s each on 8 vCPUs (AMD EPYC, Intel Xeon).", "r²SCAN+rVV10 points that settle a minimum, and its search for lower states, in the DFT code, 6 runs (109 atoms): 31 to 47 s each on one H100.", "r²SCAN+rVV10 points that settle a saddle, and its search for lower states, in the DFT code, 5 runs (109 atoms): 38 to 49 s each on one H100.", "r²SCAN+rVV10 single point of a clean slab, with the search for lower states, in the DFT code (108 atoms): 334 s on 16 vCPUs (AMD EPYC).", "r²SCAN+rVV10 states of a free atom in the DFT code (1 atoms): 28 s on 8 vCPUs (AMD EPYC).", "r²SCAN+rVV10 single points for the adatom's vibrations in the DFT code, 6 runs (109 atoms): 25 to 42 s each on one H100.", "PBEsol relaxation of a bulk metal in the DFT code (2 atoms): 8 s on 8 vCPUs (AMD EPYC).", "PBEsol relaxation of a clean slab, 2 runs (108 atoms): 30 to 215 s each on 16 vCPUs (AMD EPYC).", "PBEsol single point of a clean slab, with the search for lower states, in the DFT code (108 atoms): 244 s on 16 vCPUs (AMD EPYC).", "PBEsol states of a free atom in the DFT code (1 atoms): 9 s on 8 vCPUs (AMD EPYC).", "PBEsol points that settle a minimum, and its search for lower states, in the DFT code, 3 runs (109 atoms): 25 to 31 s each on one H100.", "PBEsol points that settle a saddle, and its search for lower states, in the DFT code, 4 runs (109 atoms): 29 to 36 s each on one H100.", "RPBE relaxation of a bulk metal in the DFT code (2 atoms): 8 s on 8 vCPUs (AMD EPYC).", "RPBE relaxation of a clean slab, 2 runs (108 atoms): 67 to 287 s each on 16 vCPUs (AMD EPYC).", "RPBE single point of a clean slab, with the search for lower states, in the DFT code (108 atoms): 259 s on 16 vCPUs (AMD EPYC).", "RPBE states of a free atom in the DFT code (1 atoms): 10 s on 8 vCPUs (AMD EPYC).", "RPBE points that settle a minimum, and its search for lower states, in the DFT code, 3 runs (109 atoms): 30 to 37 s each on one H100.", "RPBE points that settle a saddle, and its search for lower states, in the DFT code, 4 runs (109 atoms): 38 to 62 s each on one H100."]}